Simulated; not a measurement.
{"formula": "LiAc3V2O9", "space_group": "C2", "property": "refractive index and optical absorption", "method": {"name": "r²SCAN+U by independent particles, moved to HSE06's gap, without excitons, local fields, phonons or spin–orbit coupling", "program": "dft", "known_error": "We have no test on magnets, and in our tests on 54 other crystals with direct gaps over 1.2 eV, it missed the refractive index measured below the gap by 3% on average."}, "notes": ["HSE06 can hold up moments and open a false gap in a compound that is really a metal, as many with one d electron or a mixed valence are.", "The onsets share the error of HSE06's gap. In our tests on seven magnetic oxides of Ti or V, HSE06's gap was 0.9 to 2.2 eV wider than the measured one.", "The remaining notes are on the crystal's structure and ground state.", "r²SCAN+U can choose the wrong magnetic order, or give one to a crystal that really has none.", "A U can give moments to a compound with one d electron that really has none, as it does the metal SrVO₃, and VO₂, whose ions really pair.", "With a U, an order of the d orbitals can distort a crystal far more than it really does."], "caution": "Some of these results are doubtful; see the notes after them.", "values": {"refractive_index_at_long_wavelengths": 2.22, "electronic_permittivity": 4.92, "refractive_index_at_589_nm": 2.31, "refractive_index_at_589_nm_by_polarisation": {"at 18° from a": 2.25, "along b": 2.34, "at 19° from c": 2.35}, "birefringence_at_long_wavelengths": 0.063, "birefringence_at_589_nm": 0.094, "abbe_number": null, "onset_of_direct_absorption_at_1_per_μm_eV": 2.87, "onset_above_band_gap_eV": 0.44, "onset_of_direct_absorption_at_10_per_μm_eV": 2.95, "direct_absorption_at_589_nm_per_μm": 0, "efficiency_of_an_ideal_solar_cell_0.5_μm_thick_by_direct_absorption_percent": 5.3}, "structure": {"cell": {"a": 9.726, "b": 5.525, "c": 6.837, "beta": 91.28}, "sites": [["Li", "2a", 0, 0, 0], ["Ac", "2b", 0, 0.0056, 0.5], ["Ac", "4c", 0.1672, 0.4982, 0.8419], ["V", "4c", 0.1655, 0.5027, 0.3259], ["O", "2b", 0, 0.5077, 0.5], ["O", "4c", 0.0841, 0.7306, 0.1747], ["O", "4c", 0.0891, 0.2461, 0.1806], ["O", "4c", 0.1735, 0.9921, 0.8261], ["O", "4c", 0.2497, 0.2848, 0.5136]], "relaxed_in": "r²SCAN+U (U = 1 eV on V)", "starting_structure": "a calculated one from the Alexandria database"}, "ground_state": {"method": "r²SCAN+U", "program": "dft", "energy_above_hull_meV_per_atom": 0, "magnetic_order": "antiferromagnetic"}, "notes_on_the_results": {"notes": ["Every transition is moved up by 1.52 eV, which makes the least direct gap 2.45 eV, as in HSE06. That is also its band gap, to within 0.02 eV.", "The transition across r²SCAN+U's least direct gap is forbidden or nearly so: its Kane energy 2|p|²/m is under 0.01 eV. No transition at that point up to 3.0 eV higher has a mean Kane energy of 1 eV.", "Direct absorption that is under 1 per μm, but can still matter in a thick piece, begins at the least direct gap of 2.45 eV.", "The polarisations' onsets lie close together: their spread, from where one reaches 1 per μm to where all do, is 0.07 eV.", "Up to 9 eV, the mean ε₂, smoothed by 0.1 eV, has peaks of 3.2 at 3.0 eV, 0.80 at 3.8 eV, 3.3 at 5.7 eV and 4.8 at 7.3 eV.", "The mean index rises by 0.1257 from 656 to 486 nm, for an Abbe number of 10.5, which doesn't count, since the crystal absorbs at or near those wavelengths.", "Sunlight (AM1.5G) offers 7.0 mA/cm² above the band gap of 2.44 eV, of which a film 500 nm thick on a mirror, with no reflection at its front, absorbs 2.8. With only the radiative loss of a perfect absorber with that gap, a film's efficiency would be 5.3%. That is as uncertain as the absorption near the edge.", "The shift exceeds the gap that it corrects, so the strength of the absorption near the edge is uncertain. Where that absorption is strong, the index is uncertain too, even at long wavelengths. In a magnet one shift for all transitions is crude, and those within an ion's own shell, which colour many such crystals, are missing.", "The remaining notes are on the crystal's structure and ground state.", "The crystal's relaxation began in space group P-3m1 with 15 atoms in the primitive cell, and didn't keep that symmetry."]}, "run_times": {"this_property": ["HSE06 single point with band energies (30 atoms, 12 k-points, bands at 3 k-points, spin-polarised): 1.9 min on 32 vCPUs (Intel Xeon).", "r²SCAN+U single point with independent-particle optics, 2 runs (30 atoms, 120 k-points, spin-polarised): 5.3 min (1 k-point for the optics, 130 empty bands) and 2.2 h (175 empty bands, k·p interpolation between the k-points) on 16 vCPUs (Intel Xeon).", "Together these used 37 vCPU-hours."]}}